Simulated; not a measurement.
{"formula": "Sc4ZrNi5", "space_group": "P4/mmm", "property": "Bader charges", "method": {"name": "r²SCAN, with Bader's analysis of the density", "program": "our DFT code", "known_error": "In our tests on over 100 crystals, our DFT code's and VASP's mean charges of an element differed by 0.01 e in the median, and by about 0.3 e at most, in perchlorates, where our DFT code's match a calculation with all the electrons."}, "notes": ["Sites are numbered by element in the order of the structure's list, and are given only where an element's atoms differ by 0.05 e or more.", "A Bader charge is not an oxidation state: in a salt it's usually smaller, and in an alloy it also counts how the atoms share the space.", "Our own script averages the atoms' charges, and gives any maximum of the density on a bond between two like atoms of a non-metal or metalloid to those atoms.", "Electrons between the atoms, as in an electride, count as an atom's unless the density has a maximum there."], "structure": {"cell": {"a": 3.162, "c": 15.798}, "sites": [["Sc", "2g", 0, 0, 0.2037], ["Sc", "2g", 0, 0, 0.401], ["Zr", "1a", 0, 0, 0], ["Ni", "1d", 0.5, 0.5, 0.5], ["Ni", "2h", 0.5, 0.5, 0.0964], ["Ni", "2h", 0.5, 0.5, 0.3017]], "relaxed_in": "r²SCAN", "starting_structure": "a calculated one from the Alexandria database"}, "values": {"mean_charges_e": {"Sc": 1.49, "Zr": 1.43, "Ni": -1.48}, "charges_of_unlike_sites_e": {"Ni1": -1.49, "Ni2": -1.42, "Ni3": -1.53}, "mean_basin_volumes_Å3": {"Sc": 11.0, "Zr": 13.9, "Ni": 20.1}}, "ground_state": {"method": "r²SCAN", "program": "our DFT code", "energy_above_hull_meV_per_atom": 28, "magnetic_order": "none"}, "run_times": {"this_property": ["Our DFT code, r²SCAN single point with Bader charges (10 atoms, 576 k-points): 33 s on 4 vCPUs (AMD EPYC)."]}}